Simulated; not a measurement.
{"formula": "HgCdS2", "space_group": "Pna2_1", "property": "point defect", "of": {"defect": "Li on Hg's site"}, "method": {"name": "HSE06 supercell at one k-point, with the atoms held where r²SCAN+rVV10 left them after a search in PBEsol, and corrected for its size", "program": "VASP 6.6.1, with our DFT code for the band gap and the permittivities, and pydefect 0.10.1 for the correction"}, "notes": ["Charges from +1 to −1 were calculated, in a supercell of 48 atoms whose images lie 9.9 Å apart. There, at one mean-value k-point, away from Γ, VASP relaxed ten defect structures with PBEsol, and then, with r²SCAN+rVV10, the best at each charge that the defect held. A relaxation stops, often at its first step in the second functional, once it is predicted to gain under 4 meV more in the first or 8 meV in the second, and that gain is counted. One that runs out of steps may have up to 50 meV left. The size correction (after Kumagai and Oba) uses a static permittivity of 12.5 to 13.8 by axis.", "This Li has no valence electron left to give once the defect's charge is −1, so at +1 the further holes are on the host's atoms. Only the nearest neighbours are listed, so longer bonds may be left out.", "The remaining notes are on the crystal's structure and ground state.", "Without spin–orbit coupling, a narrow gap in r²SCAN+rVV10 of a compound of Sb, Te, Hg or Tl can be too wide as well as too narrow."], "structure": {"cell": {"a": 7.2, "b": 8.304, "c": 6.777}, "sites": [["Hg", "4a", 0.0834, 0.1245, 0], ["Cd", "4a", 0.0838, 0.6245, 0.0002], ["S", "4a", 0.0821, 0.6237, 0.6261], ["S", "4a", 0.0844, 0.1269, 0.6224]], "relaxed_in": "r²SCAN+rVV10", "starting_structure": "a calculated one from the Alexandria database"}, "values": {"host_band_gap_eV": 1.32, "stable_charges": [1, -1], "transition_levels": [{"charges": "+1/-1", "above_valence_band_eV": 0.29, "below_conduction_band_eV": 1.03}]}, "ground_state": {"method": "r²SCAN+rVV10", "program": "our DFT code", "energy_above_hull_meV_per_atom": 25, "magnetic_order": "none"}, "notes_on_the_results": {"notes": ["VASP then ran HSE06 on two of the defect's structures and on the perfect cell, with the atoms held. Those are the states that were stable in r²SCAN or might become so, and the hybrid hasn't tested any other charge. The valence-band top is the perfect cell's highest level, moved by r²SCAN's step from its k-point to the true top, and the gap of 1.3 eV is HSE06's by our DFT code. These values leave out spin–orbit coupling, which narrows the ground state's gap by 0.03 eV.", "As the Fermi level rises through the gap, the defect's charge goes from +1 to −1. (+1/−1) lies 0.29 eV above the valence-band top and 1.03 eV below the conduction-band bottom. It takes more than one electron at once (negative U), and there the charge 0 lies 0.25 eV higher by a hydrogen-like estimate.", "Counting from the valence-band top, the study from r²SCAN+rVV10's energies, in the same gap, has (+1/−1) at 0.13 eV.", "At a charge of −1, it has 4 S at 2.44 Å, where Hg had 4 S at 2.55 Å. At a charge of +1, it has 4 S at 2.31 to 2.42 Å, where Hg had 4 S at 2.55 Å, and lies 0.4 Å off the site, and 2 S atoms have moved 1.0 to 1.1 Å off their sites, and two S have formed a bond of 2.11 Å."], "on_the_method": {"known_error": "Only two deep acceptors' levels were checked, which were 0.06 and 0.13 eV deeper than measured."}}, "run_times": {"this_property": ["Our DFT code, r²SCAN single point, 2 runs (16 atoms): 27 s (36 k-points) and 38 s (96 k-points) on 4 vCPUs (AMD EPYC).", "Our DFT code, r²SCAN single point with band energies (16 atoms, 72 k-points, bands at 93 k-points): 34 s on 16 vCPUs (AMD EPYC).", "Our DFT code, r²SCAN single point with band energies (16 atoms, 72 k-points, bands at 4 k-points): 43 s on 4 vCPUs (AMD EPYC).", "Our DFT code, HSE06 single point (16 atoms, 54 k-points): 2.0 min on 32 vCPUs (AMD EPYC).", "Our DFT code, r²SCAN single point with band energies (16 atoms, 54 k-points, bands at 4 k-points): 18 s on 4 vCPUs (AMD EPYC).", "Our DFT code, r²SCAN DFPT Γ-point phonons, permittivity and Born charges with their ground state (16 atoms, 96 k-points, further k-points of its own for the field's response): 5.4 min on 16 vCPUs (AMD EPYC).", "pydefect, finite-size charge corrections, 14 runs: 2 to 3 s each on 4 vCPUs (AMD EPYC), summing to 32 s.", "Its runs, timed or not, include those on the perfect crystal, and the semilocal search for the defect's structures."]}}